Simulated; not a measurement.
{"formula": "CeFe4P12", "space_group": "Im-3", "property": "point defect", "of": {"defect": "S on P's site"}, "method": {"name": "HSE06 supercell at one k-point, with the atoms held where r²SCAN left them after a search in PBEsol, and corrected for its size", "program": "VASP 6.6.1, with our DFT code for the band gap and the permittivities, and pydefect 0.10.1 for the correction"}, "notes": ["Charges from +1 to −1 were calculated, in a supercell of 68 atoms whose images lie 11.0 Å apart. There, at one mean-value k-point, away from Γ, VASP relaxed ten defect structures with PBEsol, and then, with r²SCAN, the best at each charge that the defect held. A relaxation stops, often at its first step in the second functional, once it is predicted to gain under 4 meV more in the first or 8 meV in the second, and that gain is counted. One that runs out of steps may have up to 50 meV left. The size correction (after Kumagai and Oba) uses a static permittivity of 38.", "HSE06 may make the gap of a non-magnetic compound of Fe far too wide, as it does pyrite's by over 1 eV, so levels may lie nearer one edge or both than is given.", "The remaining notes are on the crystal's structure and ground state.", "r²SCAN leaves the 4f electron of trivalent Ce at the Fermi level, which can make an insulator a metal. A partly filled 4f shell has several states in r²SCAN, and a calculation can end in one that is up to 0.1 eV per atom above the lowest."], "caution": "Some of these results are doubtful; see the notes after them.", "structure": {"cell": {"a": 7.761}, "sites": [["Ce", "2a", 0, 0, 0], ["Fe", "8c", 0.25, 0.25, 0.25], ["P", "24g", 0, 0.151, 0.3513]], "relaxed_in": "r²SCAN", "starting_structure": "a calculated one from the Materials Project"}, "values": {"host_band_gap_eV": 1.15, "stable_charges": null, "transition_levels": null}, "ground_state": {"method": "r²SCAN", "program": "our DFT code", "energy_above_hull_meV_per_atom": 0, "magnetic_order": "none"}, "notes_on_the_results": {"notes": ["VASP then ran HSE06 on three of the defect's structures and on the perfect cell, with the atoms held. Those are the states that were stable in r²SCAN or might become so, and the hybrid hasn't tested any other charge. The valence-band top is the perfect cell's highest level, moved by r²SCAN's step from its k-point to the true top, and the gap of 1.2 eV is HSE06's by our DFT code.", "The defect seems to be neutral at every Fermi level, with no level found in the gap. No positive state was found to be stable in the gap. No negative state was found to be stable in the gap.", "Counting from the valence-band top, the study from r²SCAN's energies, in the same gap, has (+1/0) not settled.", "At a charge of 0, with one unpaired electron and 72% of the atoms' spin on four Ce, it has 2 Fe at 2.20 Å and 2 P at 2.35 to 2.46 Å, where P had 2 Fe at 2.23 Å and 2 P at 2.31 to 2.34 Å.", "At a charge of 0, HSE06 leaves a force of 0.8 eV/Å, net of any in the perfect cell, on an atom, so that state might gain up to some tenths of an eV by relaxing.", "At a charge of 0 the host's own atoms have taken moments in the hybrid, which the runs without spin lack. That can make it far too stable, so these levels and energies can't be trusted. Much of the conduction-band bottom lies on Ce, whose 4f levels r²SCAN misplaces, so the defect's levels are less sure than usual. At a charge of −1 the extra electrons spread widely from each of the search's usual starting structures that settled in PBEsol, whose conduction band lies too low. A DX centre isn't ruled out.", "In our runs such a defect very seldom keeps an odd electron at every Fermi level, so another stable charge and its level may well have been missed. Only the nearest neighbours are listed, so longer bonds may be left out.", "The remaining notes are on the crystal's structure and ground state.", "At its size, the gap in r²SCAN is typically 20 to 40% too narrow, by our tests, and can be under half the real one."], "on_the_method": {"known_error": "Twenty donors' levels were 0.13 eV from measured ones on average, but the eight deeper than 0.1 eV were 0.3 off and the worst 1.2."}}, "run_times": {"this_property": ["Our DFT code, r²SCAN single point (17 atoms, 4×4×4 k-mesh): 22 s on 4 vCPUs (Intel Xeon Platinum 8175M).", "Our DFT code, HSE06 single point with band energies (17 atoms, 4×4×4 k-mesh, bands at 1 k-point): 54 s on 16 vCPUs (Intel Xeon).", "Our DFT code, r²SCAN single point with band energies (17 atoms, 5×5×5 k-mesh, bands at 4 k-points): 10 s on 4 vCPUs (Intel Xeon).", "Our DFT code, r²SCAN DFPT Γ-point phonons, permittivity and Born charges with their ground state (17 atoms, 6×6×6 k-mesh, 8×8×8 k-mesh for the field's response in a reduced basis): 9.9 min on 16 vCPUs (AMD EPYC).", "pydefect, finite-size charge corrections, 15 runs: 2 to 3 s each on 4 vCPUs (AMD EPYC), summing to 36 s.", "Its runs, timed or not, include those on the perfect crystal, and the semilocal search for the defect's structures."]}}